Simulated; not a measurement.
{"formula": "BaAl2Si2O8", "space_group": "P2_1/c", "property": "band gap", "method": {"name": "HSE06, without phonons or spin–orbit coupling, but for the values that name the coupling", "program": "dft"}, "notes": ["Coordinates of k are in the reciprocal axes of the conventional cell."], "values": {"band_gap_eV": 6.7, "gap_type": "indirect, but nearly direct", "valence_top_at": "zone-boundary point k = (0.5, 0.5, 0)", "conduction_bottom_at": "Γ", "least_direct_gap_eV": 6.71, "least_direct_gap_at": "Γ", "band_gap_with_spin_orbit_eV": 6.7}, "structure": {"cell": {"a": 8.588, "b": 9.606, "c": 9.078, "beta": 90.17}, "sites": [["Ba", "4e", 0.249, 0.0887, 0.1028], ["Al", "4e", 0.0724, 0.6932, 0.0638], ["Al", "4e", 0.4306, 0.0785, 0.7246], ["Si", "4e", 0.0628, 0.0834, 0.7321], ["Si", "4e", 0.4409, 0.6988, 0.0684], ["O", "4e", 0.0039, 0.5727, 0.1945], ["O", "4e", 0.0456, 0.6364, 0.6315], ["O", "4e", 0.0502, 0.1849, 0.5905], ["O", "4e", 0.2408, 0.0885, 0.794], ["O", "4e", 0.265, 0.6646, 0.0199], ["O", "4e", 0.4404, 0.1846, 0.57], ["O", "4e", 0.4558, 0.6407, 0.6278], ["O", "4e", 0.4993, 0.5903, 0.1962]], "relaxed_in": "r²SCAN", "starting_structure": "a measured one from the Crystallography Open Database"}, "ground_state": {"method": "r²SCAN", "program": "dft", "energy_above_hull_meV_per_atom": 0, "band_gap_eV": 5.57, "magnetic_order": "none"}, "notes_on_the_results": {"notes": ["Spin–orbit coupling doesn't change the gap in r²SCAN on this structure, and so is taken not to change HSE06's."], "on_the_method": {"known_error": "In our tests on 19 crystals other than halides to which it gave over 6 eV, HSE06 missed the measured gap, mostly an edge of absorption, by 0.65 eV on average, and was usually too narrow."}}, "run_times": {"this_property": ["HSE06 single point with band energies (52 atoms, 8 k-points, bands at 5 k-points): 70 s on 32 vCPUs (AMD EPYC).", "r²SCAN+SOC single point with band energies (52 atoms, 16 k-points, with a search for the band edges over many further k-points): 75 s on 16 vCPUs (AMD EPYC).", "Together these used 57 vCPU-minutes.", "Of these, the runs added for a study of the band edges with spin–orbit coupling (methods run: r²SCAN+SOC) used 20 vCPU-minutes.", "A calculation may also rest on runs that weren't added for it."]}}